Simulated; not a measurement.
{"formula": "AgNi3O2F6", "space_group": "P-3m1", "property": "electric field gradients and quadrupole couplings", "method": {"name": "r²SCAN+U (U = 2.4 eV on Ni)", "program": "our DFT code", "known_error": "In our tests on 74 crystals, none a known magnet or with a U, 83 quadrupole couplings lay typically 10% from the measured ones, but small ones can be far off, and in four salts with nearly degenerate d orbitals Fe's Mössbauer splittings were mostly 1.6 to 3 times too large."}, "notes": ["The gradients are for atoms at rest. Vzz is the tensor's principal value of largest size. A coupling is the size of eQVzz/h, for the isotope's tabulated quadrupole moment Q (Stone, IAEA, INDC(NDS)-0833, 2021).", "The gradient at Ni is less sure than the known error says. In our repeats of gradients over 0.3 × 10²¹ V/m² that passed our other checks, our DFT code's and VASP's sizes differed by over a quarter at 17 of 48 sites of Ni and 12 of 44 of Ir, against 4% of all others.", "The gradients are those of the magnetic state, whose order, uneven filling of the orbitals or slight distortion can give a site a gradient or an asymmetry that the structure's symmetry forbids. Where it makes a site's atoms differ, the largest is given. An NQR line leaves out the hyperfine field of that order, which would split it.", "The remaining notes are on the crystal's structure and ground state.", "r²SCAN+U can choose the wrong magnetic order, or give one to a crystal that really has none."], "caution": "Some of these results are doubtful; see the notes after them.", "values": {"sites": {"Ag": {"Vzz_1e21_V_per_m2": -2.84, "asymmetry": 0.0}, "Ni": {"Vzz_1e21_V_per_m2": -0.34, "asymmetry": 0.49, "isotope": "61Ni", "quadrupole_coupling_size_MHz": 1.34, "highest_NQR_line_MHz": 0.697}, "O": {"Vzz_1e21_V_per_m2": -3.02, "asymmetry": 0.0, "Vzz_axis": "along c", "isotope": "17O", "quadrupole_coupling_size_MHz": 1.87, "highest_NQR_line_MHz": 0.561}, "F": {"Vzz_1e21_V_per_m2": -11.5, "asymmetry": 0.28}}}, "structure": {"cell": {"a": 5.772, "c": 5.188}, "sites": [["Ag", "1a", 0, 0, 0], ["Ni", "3f", 0.5, 0, 0.5], ["O", "2d", "1/3", "2/3", 0.3349], ["F", "6i", 0.1727, 0.8273, 0.7122]], "relaxed_in": "r²SCAN+U (U = 2.4 eV on Ni)", "starting_structure": "a calculated one, made by putting other elements into a structure from the Materials Project or the Crystallography Open Database and relaxing it with the learned potential PET-OMat"}, "ground_state": {"method": "r²SCAN+U", "program": "our DFT code", "energy_above_hull_meV_per_atom": 218, "magnetic_order": "ferrimagnetic"}, "notes_on_the_results": {"notes": ["By Löwdin's projections, O's p orbital along the axis of Vzz holds 1.66 electrons, and the two across it 1.61 each on average. These counts move charge from anions to cations, so they compare only between sites with like neighbours, and to about 0.03 electron. In our tests an imbalance of under 0.2 electron followed the gradient poorly.", "At Ag, Ni and F, a coarser mesh of k-points may change the gradient by up to a quarter, or by 0.04 × 10²¹ V/m² where it is small.", "The remaining notes are on the crystal's structure and ground state.", "The electrons with a U may settle in several states, and this is the lowest that a search found in this cell.", "The crystal comes out as a metal with its U, which suits insulators: a U favours moments, and an order of charges or orbitals that would open a gap can be missed."]}, "run_times": {"this_property": ["Our DFT code, r²SCAN+U single point with electric field gradients, 2 runs (12 atoms, spin-polarised): 33 s (750 k-points) and 59 s (1,452 k-points) on 16 vCPUs (AMD EPYC).", "Our DFT code, r²SCAN+U single point (12 atoms, 750 k-points, spin-polarised): 52 s on 16 vCPUs (AMD EPYC).", "Together these used 38 vCPU-minutes."]}}